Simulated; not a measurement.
{"material": "amorphous SiO₂/largely crystalline HfO₂ with an oxide layer of 75% Lu and 25% Gd", "family": "dipole layers between amorphous silica and largely crystalline hafnia", "design": {"dopant": "Lu", "codopant": "Gd", "share": 25}, "added_cations_1e14_per_cm2": {"Gd": 1.81, "Lu": 5.44}, "method": "Learned potentials made this structure. NEP89 quenched the two films, and PET-MAD relaxed them, and then, with every mass set to 25 u, melted the middle of the stack at 5000 K, held it at 3200 K for 4.5 ps, cooled it to 1400 K in 9 ps and then to 100 K, and relaxed it. r²SCAN in VASP at 420 eV (PAW, Γ point, dipole correction) then relaxed it for up to 12 steps, towards 0.12 eV/Å. Atoms tagged 0 stayed where the potentials put them, and those tagged 2 moved as one body. A threshold shift is the vacuum step of a blank, which is the same stack with a layer of HfO₂, less this stack's. The learned potential is poor for open 4f shells, so it melted Y in place of Gd, and only the DFT relaxation tells the two apart. There Gd is trivalent, with its 4f electrons held in the core, so their levels are left out of the gap. Our DFT code has no PAW file of Eu, Gd or Yb with 4f in the core, so VASP calculated these cells. The undoped ones are our DFT code's.", "check_against_measurements": "This method missed its check: for six elements, differences between mean shifts were 0.32 V off, where 0.25 was allowed and predicting no change gives 0.44. That supports a large change's direction, and not its size. The other quantities are unchecked. Measured with Gd alone, in other stacks: about −0.35 V from a cap of unknown dose, though +0.11 V without the gate's silicon overlayer (Caraveo-Frescas et al., Applied Physics Letters, 2012). No measured shift was compared for Lu.", "limits": "There is no silicon channel, gate metal or fixed charge, and the layer was put at the interface by hand. The potentials have no explicit long-range electrostatics. PET-MAD's energies favour large dipoles more than r²SCAN's do, so it probably exaggerates differences between layers. The slab's free faces can set its gap. The melt's height is fixed by an assumed volume for each oxide, which the added thickness mostly repeats.", "note": "This is one small glass. Its step scatters from glass to glass by 0.6 to 1.2 V, depending on the layer, so only the mean of many is a prediction. A state's shares are of its weight inside VASP's PAW spheres, and another division would give other shares.", "zero_of_the_shifts": "The blank only adds HfO₂ to HfO₂, which should shift nothing, yet its vacuum step lies 0.26 ± 0.05 V from that of the stack with no layer, for an unknown cause. So the zero of these shifts is unsure by about that much, and those from the blank were mostly more negative than the measured ones.", "threshold_shift_of_all_cells_V": {"mean": -0.373, "standard_error": 0.072, "cells": 128, "mean_from_the_stack_with_no_layer": -0.108}, "r2SCAN": {"vacuum_step_hafnia_less_silica_eV": -0.815, "slab_gap_eV": 3.891, "highest_filled_state_shares": {"Si": 0.0, "O": 0.94, "Hf": 0.06, "Gd": 0.0, "Lu": 0.0}, "lowest_empty_state_shares": {"Si": 0.0, "O": 0.16, "Hf": 0.78, "Gd": 0.05, "Lu": 0.0}, "threshold_shift_V": -1.327, "largest_force_left_eV_per_angstrom": 0.347, "dopants": {"Gd": {"effective_coordination_number": 5.69, "oxygen_bond_angstrom": 2.317, "share_of_its_oxygens_on_Si": 0.45, "share_of_its_oxygens_on_Hf": 0.64}, "Lu": {"effective_coordination_number": 5.29, "oxygen_bond_angstrom": 2.209, "share_of_its_oxygens_on_Si": 0.6, "share_of_its_oxygens_on_Hf": 0.52}}, "Si_O_Si_bridges": 39, "oxygens_on_one_Si": 18, "O_O_bonds": 0}, "structure_from_the_learned_potentials": {"cell_angstrom": [10.5, 10.5, 29.0], "elements": "Si Si O O O Si O Si Si O O Si O O Si O O O O O O Si O O Si Si Si Si O O O Si O O O O Si O Si O O O O O Si O O O Si O O Si O Si O O Si O O O Si O Si O O O O O Si O Si O Hf O Hf O O O O O O O O O Hf Hf Hf Hf O O O O O O O Hf Hf Hf O O O O O Hf Hf O O O O Hf O Hf O O O Hf O Hf Hf O Hf O O Hf O O O O Hf Hf Hf O Hf O O O O O Hf O Hf O O O Gd O Lu Lu O O O Lu Lu Lu O O O O O Gd O Lu O O", "tags": "11010011101110000100101101000010011000100000001101111100010111110011101111111111112121212122211211222122222122221212212212121221212111212111122211111111111111111111", "positions_angstrom": [[9.64, 3.744, 11.767], [5.738, 7.511, 9.531], [6.332, 1.3, 5.186], [2.231, 4.078, 12.305], [5.314, 8.679, 8.394], [4.929, 1.329, 6.04], [4.082, 1.268, 12.071], [7.295, 3.01, 10.089], [6.925, 6.057, 14.914], [9.841, 3.925, 6.914], [5.772, 3.37, 10.436], [6.497, 9.435, 17.97], [10.464, 2.334, 11.525], [1.359, 10.039, 5.433], [8.41, 9.022, 7.381], [3.289, 8.158, 5.613], [5.456, 6.79, 6.41], [8.103, 3.423, 11.46], [3.045, 9.826, 7.626], [9.927, 9.384, 6.952], [4.459, 6.598, 9.91], [8.284, 3.799, 7.375], [2.032, 1.228, 10.406], [8.753, 8.98, 13.68], [10.483, 0.13, 6.078], [5.683, 7.182, 12.496], [7.74, 1.018, 5.961], [6.879, 6.454, 7.104], [4.402, 2.863, 6.12], [0.426, 1.409, 6.948], [10.068, 0.554, 9.612], [3.821, 6.833, 6.392], [3.861, 0.31, 5.35], [5.284, 2.761, 13.632], [9.86, 4.386, 13.23], [8.003, 7.577, 6.776], [0.567, 2.962, 7.34], [3.082, 6.84, 7.871], [0.545, 1.764, 10.094], [7.867, 2.301, 6.947], [8.279, 9.181, 8.973], [9.19, 0.723, 5.207], [6.716, 6.516, 8.723], [3.444, 5.372, 5.766], [4.472, 10.071, 8.399], [1.948, 3.514, 6.765], [7.931, 8.564, 18.227], [4.16, 10.326, 9.959], [2.856, 9.693, 5.996], [4.496, 6.045, 12.395], [8.498, 10.306, 11.549], [3.417, 5.79, 9.017], [6.263, 7.791, 11.055], [8.056, 10.368, 13.136], [8.104, 3.951, 8.967], [0.556, 2.949, 8.958], [3.469, 4.04, 6.716], [6.102, 7.188, 15.743], [7.447, 10.14, 6.743], [6.499, 0.335, 13.086], [5.111, 1.14, 13.35], [2.504, 9.621, 12.048], [1.411, 5.177, 11.378], [10.417, 4.813, 10.823], [3.98, 4.497, 8.221], [5.157, 0.792, 7.574], [1.213, 6.515, 12.264], [7.558, 1.395, 9.723], [3.133, 0.276, 11.138], [7.414, 4.981, 6.679], [8.541, 0.087, 9.946], [6.889, 6.384, 13.303], [7.819, 6.889, 19.601], [6.51, 0.099, 19.101], [9.933, 9.212, 18.509], [0.652, 2.174, 17.723], [6.061, 7.939, 20.26], [2.779, 3.699, 15.743], [8.814, 0.931, 14.213], [4.425, 3.946, 17.768], [4.439, 0.607, 14.715], [9.339, 0.354, 19.513], [2.498, 9.596, 23.805], [6.098, 4.746, 15.575], [2.496, 2.912, 22.279], [9.305, 1.666, 16.21], [5.995, 8.161, 22.285], [5.459, 5.881, 17.241], [4.246, 6.758, 21.799], [5.446, 5.663, 19.392], [9.498, 9.592, 23.81], [7.746, 9.28, 21.992], [2.495, 1.536, 23.752], [1.216, 10.332, 18.777], [2.622, 9.215, 16.323], [4.248, 0.247, 23.377], [0.935, 6.398, 19.603], [7.651, 1.642, 19.572], [2.496, 6.786, 23.755], [0.746, 9.279, 21.989], [0.749, 6.759, 21.798], [3.309, 1.605, 17.25], [0.746, 4.029, 21.987], [5.996, 2.913, 22.28], [7.747, 0.245, 23.378], [2.494, 4.344, 23.806], [7.745, 6.76, 21.799], [2.844, 5.443, 19.855], [4.245, 1.508, 21.796], [7.747, 5.496, 23.378], [0.749, 1.508, 21.794], [9.497, 2.912, 22.279], [10.093, 10.171, 16.572], [5.998, 4.341, 23.808], [6.038, 2.907, 20.135], [4.246, 5.496, 23.38], [7.748, 1.508, 21.795], [1.992, 7.16, 16.233], [0.747, 5.495, 23.377], [9.497, 6.783, 23.752], [0.521, 1.568, 19.71], [4.247, 4.03, 21.991], [9.5, 5.687, 19.35], [9.497, 8.162, 22.283], [2.364, 7.974, 20.137], [4.25, 9.282, 21.988], [9.496, 1.532, 23.748], [9.465, 2.753, 20.156], [2.498, 8.162, 22.282], [4.167, 7.303, 19.595], [0.747, 0.247, 23.375], [0.973, 8.115, 14.423], [4.356, 4.029, 19.8], [7.408, 5.885, 17.858], [5.996, 9.59, 23.814], [6.388, 10.06, 16.494], [9.497, 4.342, 23.806], [2.453, 2.817, 19.81], [1.827, 0.414, 16.908], [1.046, 5.03, 17.953], [2.271, 3.518, 17.705], [5.998, 1.53, 23.747], [7.747, 4.03, 21.989], [5.994, 6.781, 23.754], [4.748, 2.642, 15.871], [9.767, 3.497, 15.861], [2.844, 7.716, 13.019], [9.498, 5.27, 17.079], [8.002, 2.063, 17.605], [0.968, 1.318, 15.155], [2.271, 5.351, 10.022], [4.798, 8.96, 15.512], [4.471, 3.907, 11.991], [0.06, 9.96, 14.408], [9.578, 8.037, 20.146], [8.496, 6.095, 15.274], [5.024, 8.42, 13.301], [3.515, 6.62, 17.599], [5.23, 8.338, 17.972], [1.044, 3.578, 14.444], [0.689, 5.753, 15.385], [10.002, 6.621, 13.804], [3.433, 7.122, 14.946], [0.566, 7.585, 17.879]]}, "structure_after_r2SCAN": {"cell_angstrom": [10.5, 10.5, 29.0], "elements": "Si Si O O O Si O Si Si O O Si O O Si O O O O O O Si O O Si Si Si Si O O O Si O O O O Si O Si O O O O O Si O O O Si O O Si O Si O O Si O O O Si O Si O O O O O Si O Si O Hf O Hf O O O O O O O O O Hf Hf Hf Hf O O O O O O O Hf Hf Hf O O O O O Hf Hf O O O O Hf O Hf O O O Hf O Hf Hf O Hf O O Hf O O O O Hf Hf Hf O Hf O O O O O Hf O Hf O O O Gd O Lu Lu O O O Lu Lu Lu O O O O O Gd O Lu O O", "tags": "11010011101110000100101101000010011000100000001101111100010111110011101111111111112121212122211211222122222122221212212212121221212111212111122211111111111111111111", "positions_angstrom": [[9.67, 3.792, 11.749], [5.748, 7.522, 9.517], [6.332, 1.3, 5.186], [2.318, 4.103, 12.178], [5.314, 8.679, 8.394], [4.929, 1.329, 6.04], [4.186, 1.21, 12.017], [7.327, 3.005, 10.095], [7.131, 6.089, 14.779], [9.841, 3.925, 6.914], [5.8, 3.358, 10.427], [6.736, 9.525, 17.763], [10.491, 2.367, 11.522], [1.359, 10.039, 5.433], [8.41, 9.022, 7.381], [3.289, 8.158, 5.613], [5.456, 6.79, 6.41], [8.137, 3.443, 11.455], [3.045, 9.826, 7.626], [9.927, 9.384, 6.952], [4.457, 6.626, 9.912], [8.284, 3.799, 7.375], [2.055, 1.262, 10.426], [9.024, 8.979, 13.593], [10.483, 0.13, 6.078], [5.793, 7.194, 12.434], [7.74, 1.018, 5.961], [6.879, 6.454, 7.104], [4.402, 2.863, 6.12], [0.426, 1.409, 6.948], [10.106, 0.562, 9.583], [3.821, 6.833, 6.392], [3.861, 0.31, 5.35], [5.457, 2.704, 13.522], [9.952, 4.495, 13.167], [8.003, 7.577, 6.776], [0.567, 2.962, 7.34], [3.082, 6.84, 7.871], [0.561, 1.778, 10.094], [7.867, 2.301, 6.947], [8.279, 9.181, 8.973], [9.19, 0.723, 5.207], [6.716, 6.516, 8.723], [3.444, 5.372, 5.766], [4.472, 10.071, 8.399], [1.948, 3.514, 6.765], [8.169, 8.649, 17.988], [4.092, 10.243, 9.962], [2.856, 9.693, 5.996], [4.658, 6.011, 12.346], [8.605, 10.267, 11.501], [3.44, 5.8, 9.008], [6.337, 7.818, 10.995], [8.226, 10.34, 13.092], [8.104, 3.951, 8.967], [0.556, 2.949, 8.958], [3.469, 4.04, 6.716], [6.267, 7.202, 15.592], [7.447, 10.14, 6.743], [6.659, 0.292, 13.047], [5.253, 1.084, 13.261], [2.397, 9.731, 12.152], [1.445, 5.199, 11.298], [10.443, 4.832, 10.765], [3.98, 4.497, 8.221], [5.157, 0.792, 7.574], [1.325, 6.548, 12.184], [7.594, 1.394, 9.73], [3.126, 0.284, 11.159], [7.414, 4.981, 6.679], [8.58, 0.083, 9.922], [7.07, 6.466, 13.184], [8.095, 6.974, 19.367], [6.762, 0.198, 18.884], [10.174, 9.286, 18.254], [0.907, 2.217, 17.493], [6.343, 7.98, 20.01], [3.051, 3.716, 15.55], [9.024, 0.934, 14.088], [4.654, 3.989, 17.576], [4.577, 0.552, 14.622], [9.574, 0.439, 19.226], [2.763, 9.659, 23.549], [6.35, 4.752, 15.411], [2.761, 2.974, 22.023], [9.53, 1.658, 16.036], [6.261, 8.223, 22.029], [5.685, 5.862, 17.076], [4.512, 6.82, 21.543], [5.646, 5.715, 19.18], [9.763, 9.655, 23.554], [8.011, 9.342, 21.736], [2.761, 1.598, 23.496], [1.446, 10.385, 18.554], [2.876, 9.221, 16.172], [4.514, 0.309, 23.12], [1.201, 6.461, 19.385], [7.903, 1.733, 19.336], [2.762, 6.849, 23.498], [1.012, 9.342, 21.733], [1.014, 6.821, 21.542], [3.516, 1.634, 17.086], [1.011, 4.092, 21.73], [6.262, 2.975, 22.023], [8.013, 0.308, 23.122], [2.759, 4.407, 23.55], [8.01, 6.822, 21.542], [3.07, 5.502, 19.65], [4.51, 1.571, 21.539], [8.012, 5.558, 23.122], [1.014, 1.57, 21.538], [9.762, 2.974, 22.023], [10.388, 10.218, 16.34], [6.263, 4.403, 23.552], [6.296, 2.99, 19.897], [4.511, 5.558, 23.124], [8.013, 1.57, 21.539], [2.192, 7.164, 16.102], [1.012, 5.558, 23.121], [9.762, 6.845, 23.496], [0.768, 1.61, 19.47], [4.512, 4.093, 21.735], [9.779, 5.758, 19.112], [9.762, 8.224, 22.027], [2.625, 8.041, 19.899], [4.515, 9.345, 21.732], [9.762, 1.594, 23.492], [9.728, 2.811, 19.911], [2.763, 8.225, 22.026], [4.428, 7.39, 19.361], [1.013, 0.309, 23.119], [1.187, 8.174, 14.319], [4.582, 4.093, 19.6], [7.642, 5.93, 17.682], [6.261, 9.652, 23.557], [6.601, 10.131, 16.272], [9.762, 4.405, 23.55], [2.698, 2.886, 19.578], [2.06, 0.432, 16.684], [1.34, 5.126, 17.691], [2.512, 3.552, 17.497], [6.263, 1.593, 23.49], [8.012, 4.093, 21.733], [6.259, 6.844, 23.498], [5.067, 2.58, 15.794], [9.967, 3.5, 15.72], [2.942, 7.738, 12.955], [9.746, 5.277, 16.891], [8.185, 2.123, 17.363], [1.222, 1.344, 14.921], [2.224, 5.391, 9.914], [4.975, 8.961, 15.423], [4.558, 3.907, 11.988], [0.396, 10.054, 14.069], [9.831, 8.121, 19.901], [8.695, 6.148, 15.154], [5.086, 8.443, 13.188], [3.792, 6.685, 17.414], [5.439, 8.474, 17.783], [1.238, 3.628, 14.321], [0.844, 5.816, 15.235], [10.158, 6.731, 13.718], [3.59, 7.064, 14.788], [0.818, 7.668, 17.684]]}, "run_times": ["melt and quench of 2 cells with the learned potential PET-MAD, 64 runs (164 atoms): 4,223 to 5,994 s each on 4 vCPUs (AMD EPYC).", "r²SCAN relaxation in VASP, 128 runs (164 atoms): 2,207 to 19,687 s each on 16 vCPUs (AMD EPYC, Intel Xeon).", "HSE06 single point in VASP, 4 runs (164 atoms): 1,446 to 2,193 s each on 16 vCPUs (AMD EPYC)."]}